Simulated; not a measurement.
{"formula": "Na2SrHgF8", "space_group": "P2/m", "property": "magnetic ground state among collinear orders", "method": {"name": "r²SCAN", "program": "dft", "known_error": "On insulators without a U in our tests, it told rightly whether a magnet has a net moment or is an antiferromagnet in 124 of 135, missed measured ordered moments by 0.4 μB on average, and gave an order to 9 of 22 that really have none. Its competing phases and elements may have used any of our builds. Put on one zero, their energies agreed within 0.13 meV per atom in nine of ten, but about one magnetic run in fifty ended in another state."}, "notes": ["The moments are spins alone, and a site's is that within a sphere whose radius is about 0.4 of its atom's shortest bond.", "A label such as F1 counts that element's sites, in the structure's order.", "The values with spin–orbit coupling rest on a further run, with no atom moved and the spins started along c. All the others leave it out."], "caution": "Some of these results are doubtful; see the notes after them.", "structure": {"cell": {"a": 4.063, "b": 7.641, "c": 5.486, "beta": 95.26}, "sites": [["Na", "2i", 0, 0.2476, 0], ["Sr", "1g", 0.5, 0, 0.5], ["Hg", "1h", 0.5, 0.5, 0.5], ["F", "2m", 0.0189, 0, 0.7543], ["F", "2n", 0.0637, 0.5, 0.2667], ["F", "4o", 0.4479, 0.2819, 0.7367]], "relaxed_in": "r²SCAN", "starting_structure": "a calculated one from the Alexandria database"}, "values": {"magnetic_order": "antiferromagnetic", "kind_of_order_is_decided_in_this_method": false, "net_moment_μB_per_formula_unit": 0.0, "site_moments_μB": {"Hg": [0.51, -0.51], "F1": [0.05, -0.05], "F2": [0.23, -0.23], "F3": [0.23, -0.23]}, "with_spin_orbit": {"sizes_of_spin_moments_μB": {"Hg": 0.51, "F": {"from": 0.05, "to": 0.22}}}, "without_it_on_the_same_k_points": {"sizes_of_spin_moments_μB": {"Hg": 0.51, "F": {"from": 0.05, "to": 0.23}}}, "list_of_orders": [{"order": "the ground state's order (spins opposed in none of the Hg–Hg pairs at 4.06 Å, all at 5.49 Å and none at 7.64 Å)", "energy_meV_per_magnetic_atom": -0.6}, {"order": "parallel spins", "energy_meV_per_magnetic_atom": 0}, {"order": "spins opposed in none of the Hg–Hg pairs at 4.06 Å, all at 5.49 Å and all at 7.64 Å", "energy_meV_per_magnetic_atom": 1.1}, {"order": "spins opposed in none of the Hg–Hg pairs at 4.06 Å, none at 5.49 Å and all at 7.64 Å", "energy_meV_per_magnetic_atom": 2.3}, {"order": "spins opposed in all of the Hg–Hg pairs at 4.06 Å, all at 5.49 Å and none at 7.64 Å", "energy_meV_per_magnetic_atom": 4.8}]}, "ground_state": {"method": "r²SCAN", "program": "dft", "energy_above_hull_meV_per_atom": 51}, "notes_on_the_results": {"notes": ["By their coarse meshes of k-points, the list's energies can be several meV off.", "The magnetic order is undecided, since the lowest states are too close to rank with confidence. One of them has a net moment of 2.0 μB per formula unit, and the values are for another. Spins are parallel out to 4.06 Å, and opposed in all of the Hg–Hg pairs at 5.49 Å and in all at 6.52 Å. The spins form alternating (001) layers, 5.5 Å apart.", "This is the lowest state found from nine collinear starts. The list's distances and energies, per Hg, are from rougher runs with fewer k-points, on the structure relaxed from parallel spins. With the full k-points, and relaxed only where that promised a gain, this state lies 0.8 meV per Hg below parallel spins. Relaxing this order promised next to no gain, so its structure is the one to which the parallel start relaxed. The list leaves out further states, from +5.9 up.", "In r²SCAN, a gap as narrow as this crystal's is often half the real one, or less."]}}